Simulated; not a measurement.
{"material": "monolayer phosphorene on 1T-TaSe₂", "family": "contacts to monolayer semiconductors", "design": {"channel": "phosphorene", "contact": "1T-TaSe2", "face": null}, "system": "monolayer phosphorene on 1T-TaSe₂", "channel": "phosphorene", "contact": "1T-TaSe₂", "contact_structure": "1T", "contact_face": "(0001)", "method": "One unstrained sheet on a slab of the contact, relaxed in r²SCAN+rVV10 by our DFT code, with 0.1 eV of Gaussian smearing, from a structure that the learned potential PET-MAD had chosen and relaxed. The Fermi level and the electrostatic potential are from r²SCAN+rVV10 single points in our DFT code. The work of separation is from r²SCAN+rVV10 single points on the whole and its two parts, in our DFT code. The free sheet's HSE06 band edges, from our DFT code, with corrections for spin–orbit coupling and the k-mesh from r²SCAN+rVV10 in VASP 6.6.1 (our patched build), are placed by the electrostatic potential at the sheet's innermost atoms. The values are the cells' weighted mean. The contact's top face has distorted and its underside hasn't, so the change in the vacuum level is counted from that top face, with the sheet removed and the contact's atoms left in place. That face's work function is from a single point on each bare slab, in r²SCAN+rVV10 in our DFT code, and wasn't checked against experiment.", "check_against_measurements": {"summary": "Against published spectra of 18 monolayers on clean conductors (such as those of Bruix et al.), hole barriers were 0.20 eV off (root mean square, and 0.64 at worst), and the change from one channel to another 0.13 eV off, while three monolayer transistors' electron barriers (Xing et al. and Liu et al.) were 0.16 to 0.63 eV under the calculated ones. The change from one contact to another is much less sure: in those spectra it was 0.23 eV off, no better than predicting no change (0.20), and in devices, mostly of thicker flakes that were calculated as one sheet, it was 0.34 eV off against 0.42, a gain that rests on one laboratory's series, with only 5 of 14 large calculated changes measured at half their size or more. One more measured contact gave no result, as its relaxation didn't settle. A later comparison, with one spectrum each of MoSSe, WSSe, PtTe₂, phosphorene, arsenene and PbI₂ (such as that of Sakano et al.), was worse: their hole barriers were 0.38 eV off (0.73 for phosphorene), and a change of channel 0.41 eV, against 0.73 for predicting none. Beyond those, only the dichalcogenides of Mo and W, PtSe₂, InSe and GaSe were compared. The other properties, the metallic compounds and most of the other contacts weren't.", "properties": {"electron barrier": {"bar": "missed, with an error of 0.23 eV in a change of contact in spectra, against 0.20 for predicting no change, though it met the bar in devices and, over all the spectra, for a change of channel", "least_change_taken_as_resolved": "0.45 eV"}, "hole barrier": {"bar": "missed, with an error of 0.23 eV in a change of contact in spectra, against 0.20 for predicting no change, though it met the bar in devices and, over all the spectra, for a change of channel", "least_change_taken_as_resolved": "0.45 eV"}}, "failed": {"a barrier's change between two contacts, against spectra": "an error in a change of 0.23 eV, against a bar of 0.40 and 0.20 for predicting no change, though it beat that against devices"}}, "limits": "This is an ideal, clean and static contact to an undoped sheet, unlike a metal that is evaporated straight onto one. The free sheet's edges are moved rigidly, which leaves out the contact's screening of the gap and the mixing of their states. Barriers read from transistors can be far lower. Only pure Fe, Co and Ni have spin, and no charge density wave is looked for, though a contact's free top layer can relax into one. The sheet can shift one thin slab's work function by up to about 0.3 eV.", "definitions": "The electron barrier is the sheet's conduction edge less the Fermi level, and the hole barrier the Fermi level less its valence edge. The spacing is between the two facing planes of atoms. The work of separation parts the two without letting either relax.", "free_sheet": {"structure": "black phosphorus", "lattice_A": [3.287, 4.587], "ionisation_energy_eV": 5.432, "electron_affinity_eV": 3.915}, "values": {"electron_barrier_eV": 1.189, "hole_barrier_eV": 0.328, "work_function_of_slab_underside_eV": 4.839, "work_function_of_bare_top_face_eV": 5.175, "vacuum_level_change_on_adding_sheet_eV": -0.044, "rigid_work_of_separation_J_per_m2": 0.302, "spacing_between_outer_planes_A": 3.414}, "cells": [{"contact_thickness": "2 layers", "contact_strains": [0.0048, -0.0023], "area_A2": 211.04, "weight": 1, "values": {"electron_barrier_eV": 1.189, "hole_barrier_eV": 0.328, "work_function_of_slab_underside_eV": 4.839, "work_function_of_bare_top_face_eV": 5.175, "vacuum_level_change_on_adding_sheet_eV": -0.044, "rigid_work_of_separation_J_per_m2": 0.302, "spacing_between_outer_planes_A": 3.414}, "largest_force_eV_per_A": 0.038, "structure_from_learned_potential": {"cell_A": [[-13.147, 4.587, 0.0], [-6.573, -13.76, 0.0], [0.0, 0.0, 29.32]], "symbols": ["P", "P", "P", "P", "P", "P", "P", "P", "P", "P", "P", "P", "P", "P", "P", "P", "P", "P", "P", "P", "P", "P", "P", "P", "P", "P", "P", "P", "P", "P", "P", "P", "P", "P", "P", "P", "P", "P", "P", "P", "P", "P", "P", "P", "P", "P", "P", "P", "P", "P", "P", "P", "P", "P", "P", "P", "Se", "Se", "Se", "Se", "Se", "Se", "Se", "Se", "Se", "Se", "Se", "Se", "Se", "Se", "Se", "Se", "Se", "Se", "Se", "Se", "Ta", "Ta", "Ta", "Ta", "Ta", "Ta", "Ta", "Ta", "Ta", "Ta", "Ta", "Ta", "Ta", "Ta", "Ta", "Ta", "Ta", "Ta", "Ta", "Ta", "Se", "Se", "Se", "Se", "Se", "Se", "Se", "Se", "Se", "Se", "Se", "Se", "Se", "Se", "Se", "Se", "Se", "Se", "Se", "Se", "Se", "Se", "Se", "Se", "Se", "Se", "Se", "Se", "Se", "Se", "Se", "Se", "Se", "Se", "Se", "Se", "Se", "Se", "Se", "Se", "Ta", "Ta", "Ta", "Ta", "Ta", "Ta", "Ta", "Ta", "Ta", "Ta", "Ta", "Ta", "Ta", "Ta", "Ta", "Ta", "Ta", "Ta", "Ta", "Ta", "Se", "Se", "Se", "Se", "Se", "Se", "Se", "Se", "Se", "Se", "Se", "Se", "Se", "Se", "Se", "Se", "Se", "Se", "Se", "Se"], "positions_A": [[-23.053, -13.22, 22.271], [-21.416, -11.754, 22.282], [-21.41, -10.912, 20.211], [-23.063, -9.463, 20.213], [-23.057, -8.61, 22.282], [-21.413, -7.152, 22.266], [-21.417, -6.326, 20.183], [-23.052, -4.855, 20.214], [-19.766, -13.203, 22.267], [-18.136, -11.73, 22.25], [-18.134, -10.902, 20.167], [-19.776, -9.437, 20.225], [-19.774, -8.616, 22.306], [-18.127, -7.16, 22.29], [-18.137, -6.329, 20.213], [-19.772, -4.86, 20.187], [-19.769, -4.033, 22.27], [-18.129, -2.572, 22.251], [-18.128, -1.735, 20.174], [-19.78, -0.281, 20.202], [-16.487, -13.18, 22.32], [-14.843, -11.723, 22.268], [-14.848, -10.916, 20.179], [-16.486, -9.44, 20.172], [-16.487, -8.625, 22.258], [-14.842, -7.17, 22.262], [-14.836, -6.326, 20.19], [-16.486, -4.872, 20.203], [-16.487, -4.03, 22.276], [-14.842, -2.574, 22.276], [-14.838, -1.757, 20.191], [-16.478, -0.278, 20.186], [-13.202, -13.186, 22.3], [-11.551, -11.735, 22.27], [-11.547, -10.912, 20.191], [-13.196, -9.456, 20.178], [-13.201, -8.631, 22.261], [-11.558, -7.174, 22.289], [-11.555, -6.338, 20.212], [-13.188, -4.866, 20.226], [-13.202, -4.038, 22.306], [-11.556, -2.58, 22.312], [-11.548, -1.749, 20.236], [-13.195, -0.293, 20.196], [-9.909, -8.629, 22.301], [-8.268, -7.164, 22.301], [-8.274, -6.335, 20.224], [-9.914, -4.87, 20.213], [-9.911, -4.037, 22.29], [-8.265, -2.581, 22.278], [-8.269, -1.727, 20.211], [-9.919, -0.273, 20.255], [-6.625, -4.042, 22.282], [-4.978, -2.588, 22.295], [-4.986, -1.749, 20.224], [-6.624, -0.27, 20.23], [-17.048, -6.849, 16.855], [-13.908, -8.085, 16.688], [-14.54, -4.601, 16.946], [-15.244, -1.114, 16.657], [-10.671, -9.173, 16.664], [-11.182, -5.655, 16.68], [-11.795, -2.374, 16.634], [-12.426, 1.017, 16.669], [-7.241, -10.357, 16.561], [-7.85, -6.851, 16.656], [-8.475, -3.412, 16.777], [-9.138, -0.058, 16.871], [-9.857, 3.405, 16.59], [-4.547, -8.084, 16.89], [-5.333, -4.6, 16.653], [-5.942, -1.114, 16.898], [-6.563, 2.184, 16.886], [-2.583, -2.209, 16.67], [-3.378, 1.087, 16.871], [0.001, 0.008, 16.6], [-15.153, -6.343, 15.099], [-12.112, -7.384, 15.143], [-12.839, -4.28, 15.128], [-13.288, -1.085, 15.139], [-8.716, -8.732, 15.244], [-9.119, -5.111, 15.023], [-9.56, -1.831, 15.06], [-10.271, 1.289, 15.089], [-4.96, -9.881, 15.086], [-5.663, -6.792, 15.072], [-6.529, -2.79, 15.095], [-7.216, 0.339, 15.098], [-14.3, -10.268, 15.108], [-15.761, -3.24, 15.114], [-3.52, -3.896, 15.129], [-4.171, -0.736, 15.106], [-11.3, -11.387, 15.096], [-13.526, 2.571, 15.079], [-8.254, -12.33, 15.084], [-17.624, -8.483, 15.056], [-16.4, -4.969, 13.272], [-13.219, -6.086, 13.323], [-13.872, -2.732, 13.351], [-14.476, 0.747, 13.579], [-9.908, -7.209, 13.582], [-10.574, -3.768, 13.548], [-11.181, -0.458, 13.521], [-11.691, 3.068, 13.533], [-6.597, -8.487, 13.532], [-7.119, -4.984, 13.58], [-7.823, -1.501, 13.29], [-8.509, 1.848, 13.351], [-15.674, -8.433, 13.542], [-3.868, -6.075, 13.54], [-4.644, -2.593, 13.324], [-5.308, 0.713, 13.308], [-12.451, -9.564, 13.562], [-1.983, -0.476, 13.538], [-9.288, -10.675, 13.523], [-5.995, -11.802, 13.554], [-17.09, -6.88, 10.256], [-13.804, -8.026, 10.256], [-14.461, -4.586, 10.256], [-15.119, -1.147, 10.256], [-10.517, -9.173, 10.256], [-11.175, -5.733, 10.256], [-11.832, -2.293, 10.256], [-12.489, 1.147, 10.256], [-7.231, -10.32, 10.256], [-7.888, -6.88, 10.256], [-8.545, -3.44, 10.256], [-9.203, 0.0, 10.256], [-9.86, 3.44, 10.256], [-4.601, -8.026, 10.256], [-5.259, -4.586, 10.256], [-5.916, -1.147, 10.256], [-6.573, 2.293, 10.256], [-2.629, -2.293, 10.256], [-3.287, 1.147, 10.256], [0.0, 0.0, 10.256], [-15.119, -6.498, 8.629], [-11.832, -7.644, 8.629], [-12.489, -4.204, 8.629], [-13.147, -0.764, 8.629], [-8.545, -8.791, 8.629], [-9.203, -5.351, 8.629], [-9.86, -1.911, 8.629], [-10.517, 1.529, 8.629], [-5.259, -9.938, 8.629], [-5.916, -6.498, 8.629], [-6.573, -3.058, 8.629], [-7.231, 0.382, 8.629], [-14.461, -9.938, 8.629], [-15.776, -3.058, 8.629], [-3.287, -4.204, 8.629], [-3.944, -0.764, 8.629], [-11.175, -11.084, 8.629], [-13.804, 2.676, 8.629], [-7.888, -12.231, 8.629], [-17.748, -8.791, 8.629], [-16.433, -4.969, 7.0], [-13.147, -6.115, 7.0], [-13.804, -2.676, 7.0], [-14.461, 0.764, 7.0], [-9.86, -7.262, 7.0], [-10.517, -3.822, 7.0], [-11.175, -0.382, 7.0], [-11.832, 3.058, 7.0], [-6.573, -8.409, 7.0], [-7.231, -4.969, 7.0], [-7.888, -1.529, 7.0], [-8.545, 1.911, 7.0], [-15.776, -8.409, 7.0], [-3.944, -6.115, 7.0], [-4.601, -2.676, 7.0], [-5.259, 0.764, 7.0], [-12.489, -9.555, 7.0], [-1.972, -0.382, 7.0], [-9.203, -10.702, 7.0], [-5.916, -11.849, 7.0]]}, "structure_after_dft": {"cell_A": [[-13.147, 4.587, 0.0], [-6.573, -13.76, 0.0], [0.0, 0.0, 29.32]], "symbols": ["P", "P", "P", "P", "P", "P", "P", "P", "P", "P", "P", "P", "P", "P", "P", "P", "P", "P", "P", "P", "P", "P", "P", "P", "P", "P", "P", "P", "P", "P", "P", "P", "P", "P", "P", "P", "P", "P", "P", "P", "P", "P", "P", "P", "P", "P", "P", "P", "P", "P", "P", "P", "P", "P", "P", "P", "Se", "Se", "Se", "Se", "Se", "Se", "Se", "Se", "Se", "Se", "Se", "Se", "Se", "Se", "Se", "Se", "Se", "Se", "Se", "Se", "Ta", "Ta", "Ta", "Ta", "Ta", "Ta", "Ta", "Ta", "Ta", "Ta", "Ta", "Ta", "Ta", "Ta", "Ta", "Ta", "Ta", "Ta", "Ta", "Ta", "Se", "Se", "Se", "Se", "Se", "Se", "Se", "Se", "Se", "Se", "Se", "Se", "Se", "Se", "Se", "Se", "Se", "Se", "Se", "Se", "Se", "Se", "Se", "Se", "Se", "Se", "Se", "Se", "Se", "Se", "Se", "Se", "Se", "Se", "Se", "Se", "Se", "Se", "Se", "Se", "Ta", "Ta", "Ta", "Ta", "Ta", "Ta", "Ta", "Ta", "Ta", "Ta", "Ta", "Ta", "Ta", "Ta", "Ta", "Ta", "Ta", "Ta", "Ta", "Ta", "Se", "Se", "Se", "Se", "Se", "Se", "Se", "Se", "Se", "Se", "Se", "Se", "Se", "Se", "Se", "Se", "Se", "Se", "Se", "Se"], "positions_A": [[-23.054, -13.229, 22.199], [-21.416, -11.754, 22.226], [-21.407, -10.916, 20.143], [-23.059, -9.455, 20.152], [-23.051, -8.612, 22.237], [-21.406, -7.145, 22.211], [-21.412, -6.337, 20.106], [-23.05, -4.86, 20.129], [-19.766, -13.213, 22.204], [-18.136, -11.728, 22.192], [-18.134, -10.909, 20.091], [-19.775, -9.433, 20.147], [-19.765, -8.618, 22.241], [-18.121, -7.148, 22.222], [-18.138, -6.33, 20.126], [-19.774, -4.85, 20.102], [-19.772, -4.033, 22.2], [-18.129, -2.567, 22.195], [-18.135, -1.738, 20.1], [-19.782, -0.264, 20.122], [-16.484, -13.187, 22.248], [-14.841, -11.716, 22.206], [-14.846, -10.926, 20.094], [-16.483, -9.435, 20.086], [-16.484, -8.624, 22.187], [-14.836, -7.162, 22.19], [-14.832, -6.328, 20.102], [-16.486, -4.86, 20.117], [-16.491, -4.042, 22.212], [-14.847, -2.574, 22.216], [-14.842, -1.769, 20.113], [-16.479, -0.275, 20.094], [-13.199, -13.192, 22.244], [-11.548, -11.728, 22.221], [-11.539, -10.931, 20.117], [-13.188, -9.46, 20.091], [-13.199, -8.638, 22.189], [-11.554, -7.171, 22.225], [-11.55, -6.34, 20.137], [-13.183, -4.856, 20.143], [-13.205, -4.046, 22.243], [-11.561, -2.574, 22.262], [-11.549, -1.759, 20.167], [-13.198, -0.293, 20.115], [-9.906, -8.635, 22.228], [-8.271, -7.154, 22.233], [-8.278, -6.325, 20.143], [-9.917, -4.851, 20.134], [-9.913, -4.039, 22.234], [-8.267, -2.571, 22.237], [-8.267, -1.733, 20.148], [-9.923, -0.272, 20.17], [-6.629, -4.047, 22.224], [-4.978, -2.584, 22.241], [-4.983, -1.752, 20.157], [-6.622, -0.258, 20.156], [-17.026, -6.824, 16.838], [-13.866, -8.027, 16.636], [-14.488, -4.579, 16.932], [-15.199, -1.137, 16.577], [-10.654, -9.177, 16.623], [-11.165, -5.663, 16.687], [-11.767, -2.365, 16.633], [-12.431, 1.043, 16.65], [-7.208, -10.339, 16.524], [-7.851, -6.868, 16.606], [-8.474, -3.402, 16.803], [-9.081, -0.05, 16.832], [-9.846, 3.414, 16.555], [-4.532, -8.077, 16.859], [-5.31, -4.596, 16.622], [-5.913, -1.13, 16.901], [-6.551, 2.188, 16.84], [-2.612, -2.22, 16.649], [-3.356, 1.115, 16.855], [0.008, 0.028, 16.601], [-15.157, -6.27, 15.055], [-12.028, -7.363, 15.075], [-12.782, -4.275, 15.109], [-13.2, -1.06, 15.094], [-8.72, -8.778, 15.184], [-9.134, -5.084, 15.036], [-9.564, -1.838, 15.039], [-10.296, 1.261, 15.104], [-4.956, -9.872, 15.029], [-5.695, -6.782, 15.057], [-6.558, -2.788, 15.085], [-7.111, 0.299, 15.05], [-14.264, -10.173, 15.112], [-15.745, -3.299, 15.057], [-3.47, -3.939, 15.093], [-4.188, -0.693, 15.075], [-11.276, -11.375, 15.038], [-13.579, 2.619, 15.059], [-8.203, -12.3, 15.084], [-17.617, -8.491, 15.065], [-16.417, -4.974, 13.193], [-13.209, -6.073, 13.293], [-13.853, -2.733, 13.328], [-14.461, 0.75, 13.546], [-9.883, -7.185, 13.54], [-10.56, -3.757, 13.516], [-11.169, -0.442, 13.47], [-11.702, 3.068, 13.544], [-6.592, -8.473, 13.48], [-7.131, -4.976, 13.576], [-7.834, -1.504, 13.262], [-8.5, 1.864, 13.416], [-15.679, -8.411, 13.522], [-3.87, -6.097, 13.517], [-4.64, -2.604, 13.325], [-5.293, 0.732, 13.233], [-12.435, -9.538, 13.526], [-1.996, -0.443, 13.513], [-9.271, -10.686, 13.459], [-5.975, -11.817, 13.528], [-17.09, -6.88, 10.368], [-13.804, -8.026, 10.368], [-14.461, -4.586, 10.368], [-15.119, -1.147, 10.368], [-10.517, -9.173, 10.368], [-11.175, -5.733, 10.368], [-11.832, -2.293, 10.368], [-12.489, 1.147, 10.368], [-7.231, -10.32, 10.368], [-7.888, -6.88, 10.368], [-8.545, -3.44, 10.368], [-9.203, 0.0, 10.368], [-9.86, 3.44, 10.368], [-4.601, -8.026, 10.368], [-5.259, -4.586, 10.368], [-5.916, -1.147, 10.368], [-6.573, 2.293, 10.368], [-2.629, -2.293, 10.368], [-3.287, 1.147, 10.368], [0.0, 0.0, 10.368], [-15.119, -6.498, 8.741], [-11.832, -7.644, 8.741], [-12.489, -4.204, 8.741], [-13.147, -0.764, 8.741], [-8.545, -8.791, 8.741], [-9.203, -5.351, 8.741], [-9.86, -1.911, 8.741], [-10.517, 1.529, 8.741], [-5.259, -9.938, 8.741], [-5.916, -6.498, 8.741], [-6.573, -3.058, 8.741], [-7.231, 0.382, 8.741], [-14.461, -9.938, 8.741], [-15.776, -3.058, 8.741], [-3.287, -4.204, 8.741], [-3.944, -0.764, 8.741], [-11.175, -11.084, 8.741], [-13.804, 2.676, 8.741], [-7.888, -12.231, 8.741], [-17.748, -8.791, 8.741], [-16.433, -4.969, 7.105], [-13.147, -6.115, 7.105], [-13.804, -2.676, 7.105], [-14.461, 0.764, 7.105], [-9.86, -7.262, 7.105], [-10.517, -3.822, 7.105], [-11.175, -0.382, 7.105], [-11.832, 3.058, 7.105], [-6.573, -8.409, 7.105], [-7.231, -4.969, 7.105], [-7.888, -1.529, 7.105], [-8.545, 1.911, 7.105], [-15.776, -8.409, 7.105], [-3.944, -6.115, 7.105], [-4.601, -2.676, 7.105], [-5.259, 0.764, 7.105], [-12.489, -9.555, 7.105], [-1.972, -0.382, 7.105], [-9.203, -10.702, 7.105], [-5.916, -11.849, 7.105]]}}], "notes_on_the_results": {"notes": ["the contact's top layer has distorted, by up to 0.35 Å, as in a charge density wave that fits this cell or by the sheet's pull, while the slab's bottom was held flat, so the barriers include any change that this makes in the contact", "in the slab's own method the sheet's valence edge lies at −0.09 eV from the Fermi level, so with 0.1 eV of smearing holes enter that band and hold the Fermi level there; the hole barrier uses HSE06's edge with its spin–orbit shift, which lies at −0.24 eV from that one"]}, "run_times": ["starting structure from the learned potential PET-MAD (176 atoms): 165 s on 16 vCPUs (AMD EPYC).", "r²SCAN+rVV10 relaxation in our DFT code (176 atoms): 1,309 s on 60 vCPUs (AMD EPYC).", "r²SCAN+rVV10 single point in our DFT code (176 atoms): 384 s on 60 vCPUs (AMD EPYC).", "r²SCAN+rVV10 single points on the whole and its two parts in our DFT code (176 atoms): 433 s on 60 vCPUs (AMD EPYC).", "single point in r²SCAN+rVV10, in our DFT code (120 atoms): 151 s on 32 vCPUs (AMD EPYC)."]}